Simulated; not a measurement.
{"formula": "C3H12NNaO8P2", "space_group": "P-1", "property": "point defect", "of": {"defect": "Na vacancy"}, "method": {"name": "r²SCAN+rVV10 supercell at one k-point, searched from several starting structures in PBEsol, corrected for its size, and set against HSE06's band edges", "program": "VASP 6.6.1, with our DFT code for the band edges and the permittivity, and pydefect 0.10.1 for the correction"}, "notes": ["Charges from +3 to −1 were calculated, in a supercell of 108 atoms whose images lie 9.7 Å apart. There, at one mean-value k-point, away from Γ, VASP relaxed 16 defect structures with PBEsol, and then, with r²SCAN+rVV10, the best at each charge that the defect held. A relaxation stops, often at its first step in the second functional, once it is predicted to gain under 4 meV more in the first or 8 meV in the second, and that gain is counted. One that runs out of steps may have up to 50 meV left. The size correction (after Kumagai and Oba) uses a static permittivity of 4.3 to 5.6 by axis.", "The remaining notes are on the crystal's structure and ground state.", "The gap in r²SCAN+rVV10 is typically 20 to 30% too narrow, by our tests."], "caution": "Some of these results are doubtful; see the notes after them.", "values": {"stable_charges": null, "transition_levels": null, "formation_energy_with_fermi_level_at_valence_band_top_eV": null, "formation_energy_with_fermi_level_in_mid_gap_eV": null}, "structure": {"cell": {"a": 5.827, "b": 9.062, "c": 9.229, "alpha": 85.86, "beta": 77.03, "gamma": 87.71}, "sites": [["Na", "2i", 0.2012, 0.3996, 0.3808], ["C", "2i", 0.1155, 0.0143, 0.8091], ["C", "2i", 0.1696, 0.9446, 0.6597], ["C", "2i", 0.3363, 0.8088, 0.6459], ["P", "2i", 0.2363, 0.6614, 0.7929], ["P", "2i", 0.3518, 0.744, 0.457], ["O", "2i", 0.0177, 0.3701, 0.1955], ["O", "2i", 0.1587, 0.6387, 0.4594], ["O", "2i", 0.261, 0.7279, 0.942], ["O", "2i", 0.3567, 0.8772, 0.3472], ["O", "2i", 0.3603, 0.2997, 0.9727], ["O", "2i", 0.3962, 0.3389, 0.5783], ["O", "2i", 0.4133, 0.5331, 0.7595], ["O", "2i", 0.4305, 0.1597, 0.3411], ["N", "2i", 0.0133, 0.1656, 0.7876], ["H", "2i", -0.0154, 0.9519, 0.8908], ["H", "2i", 0.0045, 0.9144, 0.6333], ["H", "2i", 0.0432, 0.785, 0.113], ["H", "2i", 0.1352, 0.2316, 0.7167], ["H", "2i", 0.1321, 0.8414, 0.2604], ["H", "2i", 0.2483, 0.0284, 0.5735], ["H", "2i", 0.2291, 0.3285, 0.0559], ["H", "2i", 0.2725, 0.0255, 0.8525], ["H", "2i", 0.3809, 0.3856, 0.9002], ["H", "2i", 0.4251, 0.7161, 0.9705], ["H", "2i", 0.3958, 0.4235, 0.6462], ["H", "2i", 0.4124, 0.0509, 0.3424]], "relaxed_in": "r²SCAN+rVV10", "starting_structure": "a measured one from the Crystallography Open Database"}, "ground_state": {"method": "r²SCAN+rVV10", "program": "our DFT code", "energy_above_hull_meV_per_atom": 109, "magnetic_order": "none"}, "notes_on_the_results": {"notes": ["The band edges are HSE06's, by our DFT code, 6.7 eV apart. Aligned by the mean electrostatic potential, HSE06's valence-band top lies 0.72 eV below r²SCAN+rVV10's, and its conduction-band bottom 0.44 eV above r²SCAN+rVV10's, whose gap is 5.52 eV with the supercell's settings. Unless it is said below, a deep level stays put while those edges move, so its depth changes by that edge's shift.", "The defect's levels aren't settled, since at a charge of +3 the whole cell rearranged. Started from the same rearrangement, the perfect supercell gains nothing that matters in PBEsol, so the rearrangement is the defect's own, and reaches too far for this cell.", "The study goes on without counting those runs of the defect, so none of the numbers below is settled. That leaves no calculated state at a charge of +3, though one there may be stable. It may lie far lower, so any formation energy below may be far too high, and any charge beyond those that were calculated is a guess. The perfect crystal itself may gain by the distortion that one of the defect's states sets off. As the Fermi level rises through the gap, the defect's charge goes from 0 to −1. (0/−1) lies 1.92 eV above the valence-band top and 4.76 eV below the conduction-band bottom: its hole traps itself on a single O (one with 1 C, 1 H and 1 Na neighbours). That comes from the closed shell's own orbital, counted from the band edge, which avoids the self-interaction that spreads such a carrier. This level moves with that edge, so HSE06's shift is no part of its depth. In our tests a carrier that spreads this far over its neighbours came out 0.2 to 0.3 eV too deep in a cell of the usual size.", "At a charge of −1, its 6 nearest O (at first 2.25 to 2.51 Å away) move about 0.1 Å outwards. At a charge of 0 the defect has the trapped hole. 48% of its orbital is on one O, with 12% on one C, 10% on another O and 8% on one P nearby. The first O's bond to H, of 1.00 Å, lengthens by 0.33 Å, its bond to C, of 1.44 Å, shortens by 0.10 Å, and its bond to Na, of 2.49 Å, lengthens by 0.19 Å. Two other bonds of 1.52 to 1.57 Å, each between one H and one O, shorten by between 0.39 and 0.48 Å.", "Formation energy, not settled: 0.70 eV with the Fermi level in mid-gap (2.13 eV at the valence-band top and −2.63 eV at the conduction-band bottom), with a chemical potential, counted from the element at 0 K, of −2.75 eV for Na, in equilibrium with elemental C, solid CH₄ from the Materials Project, solid NaH₂PO₄ from the Materials Project, solid NH₄H₂PO₄ from the Materials Project and solid NH₄(H₃PO₄)(H₂PO₄) from the Materials Project. By these energies the crystal can't form from H₂, N₂ and O₂ at 1000 K and 1 bar (−0.71 eV for H, −1.03 eV for N and −1.10 eV for O), so, of the growths that its competing phases allow, the one that needs the least of those gases is taken, whether or not it is the best. Under the conditions that favour it least, it costs 0.33 eV more. Where the energy is below zero, the defect would form until it had moved the Fermi level. These energies put the crystal 109 meV per atom above its competing phases of other formulas, so it is taken as level with them, which narrows the chemical potentials' range or fixes them.", "At a charge of 0 the defect can capture an electron from the conduction-band bottom, which frees 4.76 eV. Its luminescence isn't settled, since its levels aren't, so these numbers are only for information. The atoms then move, by 2.2 amu^½ Å in mass-weighted distance, and give 1.74 eV to phonons, so the emission peaks at 3.02 eV. Of that relaxation, 0.41 eV is the correction for the cell's size, mostly for the ions' polarisation beyond it. The motion and its forces are only those within the cell. By the forces that set off that motion, the phonons' mean energy is 121 meV, and so the Huang–Rhys factor is 14. That makes the band 1.08 eV wide at half its height in the cold, and 1.09 eV at 300 K. The two states' parabolas cross 1.3 eV up, which is the classical barrier to capture without light. Any error in HSE06's gap passes into these energies.", "At a charge of +3 at least one starting structure didn't settle, or rearranged the whole cell, and is left out. At a charge of +2, r²SCAN+rVV10's own state would be stable. It is left out, since this method can't put a further hole's energy on the same footing as the trapped first one's, so the defect may well turn positive.", "These further numbers aren't settled. A state at a charge of +3 isn't counted, since the whole cell rearranged. A state at a charge of +2 isn't counted, since this method can't put a further, loosely held hole on the same footing as the trapped first one. If they are counted, then by r²SCAN+rVV10's own states, at +3, +2, +1, 0 and −1, without the trapped one, (+3/+2) lies 0.61 eV above the valence-band top, and (+2/0) lies 1.02 eV above the valence-band top."], "on_the_method": {"known_error": "This sort of defect wasn't checked systematically, but donors' levels deeper than 0.1 eV were 0.4 eV from measured ones on average, and anion vacancies' 0.6 eV; formation energies were 0.5 eV off for Schottky and Frenkel pairs, nearly all in halides, and a like calculation of neutral oxygen vacancies was 0.8 eV off."}}, "run_times": {"this_property": ["Our DFT code, r²SCAN single point, 2 runs (54 atoms): 8 s (24 k-points) and 18 s (84 k-points) on 16 vCPUs (AMD EPYC).", "Our DFT code, r²SCAN single point with band energies, 2 runs (54 atoms, 24 k-points): 17 s (bands at 29 k-points) and 20 s (bands at 85 k-points) on 16 vCPUs (AMD EPYC).", "Our DFT code, HSE06 single point (54 atoms, 12 k-points): 1.9 min on 16 vCPUs (AMD EPYC).", "Our DFT code, r²SCAN single point with band energies (54 atoms, 40 k-points, bands at 4 k-points): 12 s on 16 vCPUs (AMD EPYC).", "Our DFT code, r²SCAN DFPT Γ-point phonons, permittivity and Born charges with their ground state (54 atoms, 24 k-points, further k-points of its own for the field's response): 2.5 min on 16 vCPUs (AMD EPYC).", "pydefect, finite-size charge corrections, 44 runs: 2 to 5 s each on 4 vCPUs, summing to 2.2 min.", "Its runs, timed or not, include those on the perfect crystal, and any on an element, but not those behind its hull of competing phases."]}}